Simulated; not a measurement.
{"material": "amorphous SiO₂/largely crystalline HfO₂ with an oxide layer of 50% Lu and 50% Ti", "family": "dipole layers between amorphous silica and largely crystalline hafnia", "design": {"dopant": "Lu", "codopant": "Ti", "share": 50}, "added_cations_1e14_per_cm2": {"Lu": 3.63, "Ti": 3.63}, "method": "Learned potentials made this structure. NEP89 quenched the two films, and PET-MAD relaxed them, and then, with every mass set to 25 u, melted the middle of the stack at 5000 K, held it at 3200 K for 4.5 ps, cooled it to 1400 K in 9 ps and then to 100 K, and relaxed it. r²SCAN at 500 eV (PAW, Γ point, dipole correction) then relaxed it for up to 12 steps, towards 0.12 eV/Å. Atoms tagged 0 stayed where the potentials put them, and those tagged 2 moved as one body. The undoped stacks' and crystalline oxides' values were calculated beforehand in the DFT code, with the same PAW files. A threshold shift is the vacuum step of a blank, which is the same stack with a layer of HfO₂, less this stack's.", "check_against_measurements": "This method missed its check: for six elements, differences between mean shifts were 0.32 V off, where 0.25 was allowed and predicting no change gives 0.44. That supports a large change's direction, and not its size. The other quantities are unchecked. No measured shift was compared for Lu. Measured with Ti alone, in other stacks: about +0.25 V for 1 nm of its oxide (Maeng et al., Applied Physics Letters 96, 082905, 2010).", "limits": "There is no silicon channel, gate metal or fixed charge, and the layer was put at the interface by hand. The potentials have no explicit long-range electrostatics. PET-MAD's energies favour large dipoles more than r²SCAN's do, so it probably exaggerates differences between layers. The slab's free faces can set its gap. The melt's height is fixed by an assumed volume for each oxide, which the added thickness mostly repeats.", "note": "This is one small glass. Its step scatters from glass to glass by 0.6 to 1.2 V, depending on the layer, so only the mean of many is a prediction. A state's shares are as the DFT code divides it among the atoms, and another division would give other shares.", "zero_of_the_shifts": "The blank only adds HfO₂ to HfO₂, which should shift nothing, yet its vacuum step lies 0.26 ± 0.05 V from that of the stack with no layer, for an unknown cause. So the zero of these shifts is unsure by about that much, and those from the blank were mostly more negative than the measured ones. This layer's mean shift is negative from the blank and positive from the stack with no layer, so the calculation doesn't show which way it moves a threshold.", "threshold_shift_of_all_cells_V": {"mean": -0.128, "standard_error": 0.069, "cells": 127, "mean_from_the_stack_with_no_layer": 0.135}, "r2SCAN": {"vacuum_step_hafnia_less_silica_eV": -0.919, "slab_gap_eV": 3.5, "highest_filled_state_shares": {"O": 0.93, "Si": 0.01, "Hf": 0.02, "Lu": 0.02, "Ti": 0.02}, "lowest_empty_state_shares": {"O": 0.21, "Si": 0.01, "Hf": 0.03, "Lu": 0.01, "Ti": 0.73}, "threshold_shift_V": -0.857, "largest_force_left_eV_per_angstrom": 0.074, "dopants": {"Lu": {"effective_coordination_number": 5.8, "oxygen_bond_angstrom": 2.262, "share_of_its_oxygens_on_Si": 0.4, "share_of_its_oxygens_on_Hf": 0.5}, "Ti": {"effective_coordination_number": 4.72, "oxygen_bond_angstrom": 1.912, "share_of_its_oxygens_on_Si": 0.35, "share_of_its_oxygens_on_Hf": 0.55}}, "Si_O_Si_bridges": 41, "oxygens_on_one_Si": 13, "O_O_bonds": 0}, "structure_from_the_learned_potentials": {"cell_angstrom": [10.5, 10.5, 29.0], "elements": "O O Si O Si Si Si O O O O Si O O O O O O O Si O Si O Si O Si Si O O Si O Si O O O O O Si O O Si O Si Si O O Si O O O O Si Si O O O Si O Si O O O O O O O O Si O Si Si O O O O O Hf O O Hf Hf Hf O O Hf O O O O O Hf O O Hf Hf Hf Hf O O O O O Hf O Hf O O O Hf O O O O O O O Hf Hf Hf Hf Hf O Hf Hf O O O O O O Hf O O Hf O O O Hf O O Hf O O O O O O Lu O O Lu Lu O Ti Lu O O Ti O O O Ti O Ti O O", "tags": "1010111001001001011010101001001001000011101110100000010011100111011000101121211111112112222112121211112112212112222211111121211111112111122111111111111111111111111111", "positions_angstrom": [[2.723, 9.403, 10.099], [4.858, 1.587, 7.522], [6.375, 5.508, 9.901], [4.294, 5.002, 6.6], [10.398, 1.873, 11.404], [2.499, 0.36, 10.808], [7.428, 1.584, 11.791], [9.667, 4.363, 6.004], [8.791, 8.791, 8.148], [9.899, 3.043, 10.326], [9.619, 6.216, 7.668], [8.195, 3.984, 6.625], [5.129, 8.558, 10.641], [8.882, 0.385, 5.053], [7.023, 5.058, 6.269], [9.014, 1.235, 12.03], [2.601, 3.229, 5.788], [2.707, 4.435, 19.489], [7.287, 2.391, 10.33], [2.325, 1.642, 5.889], [2.195, 4.644, 15.31], [7.65, 1.052, 5.899], [0.067, 9.248, 14.46], [9.894, 7.629, 8.404], [6.248, 8.25, 13.087], [5.708, 5.776, 6.857], [1.197, 8.036, 6.128], [6.941, 2.712, 12.849], [0.794, 8.129, 7.726], [0.125, 5.529, 6.574], [2.985, 0.453, 12.352], [8.999, 10.402, 8.153], [2.305, 1.253, 7.492], [4.132, 6.157, 13.058], [0.942, 1.291, 5.147], [7.701, 0.554, 7.451], [5.988, 5.991, 8.444], [3.509, 1.893, 8.399], [6.531, 0.195, 11.81], [7.706, 8.619, 10.865], [3.7, 8.107, 9.942], [0.524, 9.231, 5.276], [6.351, 9.058, 11.648], [1.156, 8.086, 14.451], [0.72, 2.618, 12.55], [8.339, 3.732, 8.222], [2.693, 6.569, 12.374], [3.242, 3.494, 8.409], [4.696, 9.592, 6.965], [5.389, 7.23, 6.195], [7.774, 2.646, 5.846], [4.857, 0.524, 6.264], [4.173, 8.086, 6.873], [7.743, 6.048, 10.45], [3.883, 7.493, 8.366], [3.593, 0.827, 5.28], [8.629, 2.569, 9.425], [3.267, 8.023, 19.193], [8.664, 7.316, 11.078], [1.544, 5.079, 7.234], [6.196, 0.616, 5.366], [8.721, 1.034, 17.421], [3.445, 1.369, 9.918], [9.907, 7.413, 10.011], [0.556, 6.672, 5.508], [9.098, 0.964, 9.352], [3.04, 6.903, 10.807], [10.387, 0.167, 5.633], [2.803, 8.039, 6.012], [2.924, 4.26, 7.004], [3.309, 1.414, 13.643], [10.269, 0.291, 7.244], [5.073, 2.802, 20.655], [8.512, 1.135, 21.182], [6.134, 4.538, 22.123], [2.373, 9.789, 17.546], [1.86, 6.284, 23.1], [5.125, 6.268, 20.612], [0.779, 0.92, 20.06], [1.883, 6.351, 19.277], [6.722, 6.636, 17.227], [3.207, 1.042, 16.877], [0.928, 0.777, 10.745], [8.553, 7.951, 21.058], [9.545, 1.035, 22.878], [4.401, 10.002, 15.988], [0.856, 7.964, 20.183], [6.133, 1.037, 22.13], [8.331, 2.785, 23.224], [3.189, 8.036, 23.061], [7.022, 6.29, 21.505], [4.92, 6.789, 15.893], [0.65, 7.254, 17.746], [1.86, 9.781, 23.104], [4.15, 8.035, 21.204], [7.023, 2.786, 21.505], [1.759, 2.591, 19.35], [8.329, 6.28, 23.22], [10.161, 2.848, 18.98], [5.725, 4.847, 17.603], [2.316, 7.888, 15.57], [2.683, 9.785, 21.234], [9.546, 4.536, 22.865], [3.167, 3.014, 13.244], [6.465, 2.846, 17.508], [3.185, 1.034, 23.051], [0.108, 2.778, 22.162], [10.377, 5.728, 19.582], [7.023, 9.788, 21.508], [8.484, 4.506, 21.103], [2.699, 6.306, 21.247], [8.328, 9.782, 23.231], [0.107, 6.283, 22.164], [0.107, 9.781, 22.173], [6.132, 8.037, 22.132], [0.82, 4.531, 23.938], [4.088, 4.53, 21.206], [4.138, 1.032, 21.197], [7.405, 9.808, 17.546], [8.929, 4.467, 19.016], [4.067, 4.762, 16.268], [6.91, 2.297, 15.567], [9.545, 8.036, 22.874], [9.558, 7.64, 19.134], [3.187, 4.537, 23.05], [2.875, 6.114, 17.398], [3.251, 1.168, 19.194], [5.106, 9.779, 20.67], [7.746, 6.233, 19.129], [4.349, 2.811, 16.878], [3.737, 8.283, 16.995], [7.613, 10.024, 19.524], [0.819, 1.036, 23.947], [9.339, 0.921, 19.339], [5.365, 4.63, 10.662], [8.186, 3.988, 17.069], [7.444, 2.849, 19.381], [1.858, 2.783, 23.098], [0.818, 8.03, 23.945], [1.551, 2.134, 17.361], [1.628, 9.654, 19.418], [0.137, 4.764, 17.188], [7.421, 6.442, 15.288], [2.645, 2.709, 21.279], [9.05, 7.209, 12.601], [5.965, 0.807, 17.373], [5.372, 4.518, 14.764], [7.76, 4.078, 14.527], [5.809, 8.353, 17.73], [1.675, 5.294, 12.564], [5.085, 3.923, 12.682], [10.115, 2.758, 16.567], [10.106, 9.619, 18.809], [5.806, 6.554, 14.0], [8.765, 8.124, 14.487], [7.271, 9.854, 15.383], [1.935, 7.842, 13.026], [1.084, 6.043, 16.378], [4.898, 1.202, 13.966], [0.153, 6.779, 14.905], [8.404, 8.007, 17.324], [5.956, 0.617, 15.376], [10.03, 3.695, 14.603], [1.3, 3.92, 13.684], [6.76, 5.44, 13.017], [2.45, 1.207, 14.989]]}, "structure_after_r2SCAN": {"cell_angstrom": [10.5, 10.5, 29.0], "elements": "O O Si O Si Si Si O O O O Si O O O O O O O Si O Si O Si O Si Si O O Si O Si O O O O O Si O O Si O Si Si O O Si O O O O Si Si O O O Si O Si O O O O O O O O Si O Si Si O O O O O Hf O O Hf Hf Hf O O Hf O O O O O Hf O O Hf Hf Hf Hf O O O O O Hf O Hf O O O Hf O O O O O O O Hf Hf Hf Hf Hf O Hf Hf O O O O O O Hf O O Hf O O O Hf O O Hf O O O O O O Lu O O Lu Lu O Ti Lu O O Ti O O O Ti O Ti O O", "tags": "1010111001001001011010101001001001000011101110100000010011100111011000101121211111112112222112121211112112212112222211111121211111112111122111111111111111111111111111", "positions_angstrom": [[2.693, 9.374, 10.052], [4.858, 1.587, 7.522], [6.417, 5.483, 9.88], [4.294, 5.002, 6.6], [10.443, 1.844, 11.345], [2.504, 0.33, 10.751], [7.5, 1.567, 11.732], [9.667, 4.363, 6.004], [8.791, 8.791, 8.148], [9.926, 3.047, 10.307], [9.619, 6.216, 7.668], [8.195, 3.984, 6.625], [5.129, 8.641, 10.546], [8.882, 0.385, 5.053], [7.023, 5.058, 6.269], [9.071, 1.17, 11.957], [2.601, 3.229, 5.788], [2.866, 4.523, 19.216], [7.313, 2.359, 10.277], [2.325, 1.642, 5.889], [2.308, 4.682, 15.117], [7.65, 1.052, 5.899], [0.189, 9.318, 14.252], [9.894, 7.629, 8.404], [6.192, 8.266, 12.963], [5.708, 5.776, 6.857], [1.197, 8.036, 6.128], [7.096, 2.729, 12.772], [0.794, 8.129, 7.726], [0.125, 5.529, 6.574], [2.997, 0.43, 12.29], [8.999, 10.402, 8.153], [2.305, 1.253, 7.492], [4.149, 6.114, 12.964], [0.942, 1.291, 5.147], [7.701, 0.554, 7.451], [5.988, 5.991, 8.444], [3.509, 1.893, 8.399], [6.565, 0.209, 11.765], [7.702, 8.627, 10.775], [3.712, 8.119, 9.9], [0.524, 9.231, 5.276], [6.353, 9.085, 11.552], [1.276, 8.159, 14.244], [0.781, 2.545, 12.495], [8.339, 3.732, 8.222], [2.743, 6.537, 12.242], [3.242, 3.494, 8.409], [4.696, 9.592, 6.965], [5.389, 7.23, 6.195], [7.774, 2.646, 5.846], [4.857, 0.524, 6.264], [4.173, 8.086, 6.873], [7.784, 6.063, 10.389], [3.883, 7.493, 8.366], [3.593, 0.827, 5.28], [8.661, 2.572, 9.405], [3.426, 8.111, 18.929], [8.668, 7.342, 11.039], [1.544, 5.079, 7.234], [6.196, 0.616, 5.366], [8.874, 1.115, 17.157], [3.48, 1.338, 9.898], [9.936, 7.431, 10.005], [0.556, 6.672, 5.508], [9.133, 0.975, 9.327], [3.128, 6.847, 10.696], [10.387, 0.167, 5.633], [2.803, 8.039, 6.012], [2.924, 4.26, 7.004], [3.328, 1.492, 13.485], [10.269, 0.291, 7.244], [5.263, 2.889, 20.354], [8.687, 1.205, 20.906], [6.321, 4.624, 21.839], [2.526, 9.868, 17.298], [2.046, 6.37, 22.816], [5.314, 6.355, 20.328], [0.933, 1.007, 19.826], [2.024, 6.439, 19.036], [6.845, 6.716, 17.0], [3.363, 1.13, 16.698], [0.948, 0.761, 10.645], [8.729, 8.044, 20.782], [9.731, 1.121, 22.594], [4.538, 10.126, 15.72], [1.009, 8.063, 19.93], [6.319, 1.123, 21.846], [8.517, 2.871, 22.94], [3.376, 8.122, 22.777], [7.209, 6.376, 21.221], [5.051, 6.851, 15.699], [0.793, 7.34, 17.492], [2.046, 9.867, 22.82], [4.338, 8.124, 20.924], [7.209, 2.872, 21.221], [1.894, 2.689, 19.129], [8.515, 6.366, 22.936], [10.315, 2.939, 18.758], [5.856, 4.937, 17.416], [2.466, 7.98, 15.325], [2.88, 9.868, 20.964], [9.733, 4.622, 22.581], [3.174, 3.072, 13.033], [6.591, 2.944, 17.299], [3.372, 1.12, 22.767], [0.294, 2.864, 21.878], [10.523, 5.844, 19.33], [7.209, 9.874, 21.224], [8.667, 4.599, 20.819], [2.888, 6.393, 20.97], [8.514, 9.868, 22.947], [0.294, 6.369, 21.88], [0.293, 9.867, 21.889], [6.318, 8.123, 21.848], [1.006, 4.617, 23.654], [4.274, 4.616, 20.927], [4.328, 1.116, 20.923], [7.513, 9.911, 17.277], [9.105, 4.571, 18.73], [4.177, 4.828, 16.104], [7.024, 2.385, 15.382], [9.731, 8.122, 22.59], [9.72, 7.761, 18.855], [3.374, 4.623, 22.766], [2.996, 6.216, 17.161], [3.396, 1.244, 18.947], [5.3, 9.867, 20.378], [7.92, 6.347, 18.846], [4.482, 2.899, 16.708], [3.878, 8.378, 16.747], [7.81, 10.08, 19.245], [1.006, 1.122, 23.663], [9.511, 0.999, 19.068], [5.44, 4.538, 10.598], [8.318, 4.074, 16.816], [7.632, 2.923, 19.119], [2.045, 2.869, 22.814], [1.005, 8.116, 23.661], [1.702, 2.234, 17.158], [1.797, 9.749, 19.175], [0.261, 4.831, 16.995], [7.534, 6.452, 15.092], [2.849, 2.803, 21.011], [9.035, 7.268, 12.564], [6.078, 0.897, 17.142], [5.486, 4.55, 14.631], [7.892, 4.197, 14.38], [5.952, 8.463, 17.469], [1.67, 5.308, 12.378], [5.185, 3.831, 12.62], [10.27, 2.801, 16.344], [10.298, 9.715, 18.514], [5.85, 6.567, 13.817], [8.879, 8.209, 14.458], [7.38, 9.975, 15.128], [2.003, 7.857, 12.814], [1.216, 6.096, 16.158], [4.946, 1.443, 13.757], [0.283, 6.86, 14.724], [8.545, 8.123, 16.99], [6.06, 0.746, 15.121], [10.138, 3.798, 14.43], [1.378, 3.95, 13.519], [6.803, 5.45, 12.834], [2.506, 1.316, 14.847]]}, "run_times": ["melt and quench of 2 cells with the learned potential PET-MAD, 64 runs (166 atoms): 2,174 to 5,168 s each on 4 vCPUs (AMD EPYC, Intel Xeon).", "r²SCAN relaxation, 128 runs (166 atoms): 127 to 1,199 s each on 16 vCPUs (AMD EPYC, Intel Xeon).", "HSE06 single point, 3 runs (166 atoms): 508 to 997 s each on 16 vCPUs (AMD EPYC, Intel Xeon)."]}